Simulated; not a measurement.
{"formula": "Ca2MgCu", "space_group": "Cmcm", "property": "orbital make-up of the electronic states", "method": {"name": "r²SCAN, with Löwdin's projections of the states", "program": "our DFT code", "known_error": "In our tests on 61 crystals, our DFT code and VASP agreed within 0.05 eV on a centre and 1 point on a share nine times in ten, but another choice of orbitals often changes a share by 10 to 60% of itself, and typically moves a centre by 0.1 eV, or by 0.3 for an early metal's d and 0.7 for a metal's p."}, "notes": ["Our DFT code projects the states on free atoms' orbitals, made orthogonal by Löwdin's method, and our own script averages over energy, so counts and shares are approximate.", "A shell's centre is the mean energy of the middle 80% of its filled states, over all its element's atoms, and its marks are the means around their 10% and 90% points. Its count includes its share of the bonds, so a formally empty shell has one too.", "Energies are from the Fermi level, and states are counted down to −12 eV. A shell may have gaps between its marks, so its centre is a mean and needn't be a level. Weight in a distant band can pull a mark far out, and the centre too.", "Densities of states are of both spins, and are converged to about 5%, except beside narrow peaks and in dips. Those at the Fermi level are averaged over about 0.1 eV, so beside a steep edge they take in its tail.", "The empty d shell of Ca is projected on for the shares, and not for the counts.", "The d shell of Ca is wide enough to take in part of the neighbours' states, so its weight at the Fermi level can be too high."], "caution": "Some of these results are doubtful; see the notes after them.", "structure": {"cell": {"a": 3.706, "b": 12.583, "c": 9.272}, "sites": [["Ca", "8f", 0, 0.1345, 0.0646], ["Mg", "4c", 0, 0.4233, 0.25], ["Cu", "4c", 0, 0.7695, 0.25]], "relaxed_in": "r²SCAN", "starting_structure": "a calculated one from the Alexandria database"}, "values": {"filled_shells": {"Cu 3d": {"electrons_per_atom": 9.9, "centre_eV": -2.96, "lower_mark_eV": -3.1, "upper_mark_eV": -2.7}}, "states_at_the_fermi_level_per_eV_per_atom": 0.72, "mean_states_per_eV_per_atom_in_ranges_from_the_fermi_level": {"−1.5 to 0 eV": 0.5, "−0.3 to 0 eV": 0.67, "0 to 0.3 eV": 0.66, "0 to 1.5 eV": 0.68}, "shares_at_the_fermi_level_percent": {"Ca 3d": 54, "Cu 3d": 2, "the rest": 44}, "states_at_the_fermi_level_per_eV_per_atom_of_its_element": {"Ca 3d": 0.78, "Cu 3d": 0.062}}, "ground_state": {"method": "r²SCAN", "program": "our DFT code", "energy_above_hull_meV_per_atom": 73, "magnetic_order": "none"}, "notes_on_the_results": {"notes": ["Within 1.5 eV of the Fermi level the density of states, per eV and atom and averaged over about 0.1 eV, is highest (0.77) at +0.55 eV. Within 1.5 eV of the Fermi level it is lowest (0.34) at −1.15 eV.", "The rest of the states lies in shells that aren't named, such as most elements' outer s, or in no orbital, as between the atoms. At the Fermi level it is so large that the named shells are a poor description. Most metals' empty p shells aren't projected on, so their neighbours' counts and shares take in part of that weight."]}, "run_times": {"this_property": ["Our DFT code, r²SCAN single point with density of states, 2 runs (8 atoms, 400 k-points, 2,527-point k-mesh for the density of states): 20 to 32 s each on 16 vCPUs (AMD EPYC).", "Of these, the runs added for the analysis of the shells (methods run: r²SCAN) used 5.3 vCPU-minutes.", "Of these, the runs added for the analysis of the Fermi level (methods run: r²SCAN) used 8.5 vCPU-minutes.", "A calculation may also rest on runs that weren't added for it."]}}